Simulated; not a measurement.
{"formula": "Li(NH3)Cl", "space_group": "Cmc2_1", "property": "relaxed structure and formation energy", "method": {"name": "r²SCAN+rVV10", "program": "dft", "known_error": "On layered crystals in our tests, it missed measured formation enthalpies by 0.08 eV per atom and volumes by 1.9% on average. Its competing phases and elements may have used any of our builds. Put on one zero, their energies agreed within 0.13 meV per atom in nine of ten, but about one magnetic run in fifty ended in another state."}, "notes": ["A learned potential took the relaxation's first steps, and DFT finished it. No distortion of lower symmetry was looked for, except any that an order of spins or orbitals brings, so the crystal may be unstable against one.", "The hull is built from a list of measured and predicted phases of these elements, in the same method. Most of those were relaxed by a learned potential and then loosely by DFT, which in a few left the potential's cell as it was.", "The formation energy leaves out zero-point energy, which matters with so much hydrogen, and in our tests those of compounds rich in N–H bonds lay 0.06 to 0.19 eV per atom below their measured enthalpies.", "A label such as H1 counts that element's sites, in the structure's order.", "The formation energy is relative to bcc Li, N₂ molecules, H₂ molecules and Cl₂ molecules.", "Our list of phases has no other structure of this formula, so none was compared.", "The gap in r²SCAN+rVV10 is typically 20 to 30% too narrow, by our tests."], "values": {"formation_energy_eV_per_atom": -0.976, "energy_above_hull_meV_per_atom": 0, "cohesive_energy_eV_per_atom": 3.43, "band_gap_eV": 5.58, "gap_is_direct": true, "least_direct_gap_eV": 5.58, "density_g_per_cm3": 1.44, "volume_Å3_per_atom": 11.42, "magnetic_order": "none", "dimensions_of_bonding": 2, "is_polar": true, "nearest_neighbours_Å": {"N–H": 1.02, "Li–N": 2.02, "Li–Cl": 2.39}, "neighbours": {"Li": "1 N at 2.02 Å and 3 Cl (2 at 2.39 and 1 at 2.40 Å) [LiNCl₃ tetrahedron, angles 102 to 114°]", "N": "3 H at 1.02 Å and 1 Li at 2.02 Å", "H1": "1 N at 1.02 Å, facing 2 Cl at 2.73 Å (N–H···Cl 135°)", "H2": "1 N at 1.02 Å, facing 1 Cl at 2.67 Å (N–H···Cl 153°)", "Cl": "3 Li (2 at 2.39 and 1 at 2.40 Å)"}, "shortest_distances_of_other_pairs_Å": {"Li–Li": 3.79}, "lowest_mixture_of_other_formulas": [{"formula": "NH3", "space_group": "P2_13", "share_of_atoms": 0.667, "formation_energy_eV_per_atom": -0.365, "structure_is_from": "the Materials Project"}, {"formula": "LiCl", "space_group": "Fm-3m", "share_of_atoms": 0.333, "formation_energy_eV_per_atom": -2.126, "structure_is_from": "the Materials Project"}], "energy_above_that_mixture_meV_per_atom": -24}, "measured": ["Measured on LiCl(NH3) (phase not stated): formation enthalpy -121.1 kcal/mol, or -0.8752 eV/atom (single crystal).", "Measured on LiCl(NH3) (phase not stated): formation enthalpy -121.1 kcal/mol (single crystal)."], "structure": {"cell": {"a": 3.84, "b": 12.985, "c": 5.496}, "sites": [["Li", "4a", 0, 0.1823, 0], ["N", "4a", 0, 0.07, 0.2539], ["H", "4a", 0, 0.1047, 0.4199], ["H", "8b", 0.2086, 0.0217, 0.2531], ["Cl", "4a", 0, 0.3353, 0.2437]], "relaxed_in": "r²SCAN+rVV10", "before_relaxation": {"source": "a guess, made by putting other elements into another crystal's structure, and relaxing or resizing it with learned potentials", "space_group": "Cmc2_1", "cell": {"a": 3.889, "b": 13.216, "c": 5.597}, "sites": [["Li", "4a", 0, 0.1841, 0], ["N", "4a", 0, 0.074, 0.2526], ["H", "4a", 0, 0.1079, 0.4157], ["H", "8b", 0.2056, 0.0267, 0.2517], ["Cl", "4a", 0, 0.3345, 0.2481]]}}, "notes_on_the_results": {"notes": ["Through its 1 N and 3 Cl, Li shares corners with 6 Li (Li–Cl–Li 104 to 107°).", "The strongest bonds, judged by their lengths, form layers, and the shortest contact between those is H–H at 2.59 Å. Between atoms other than H it is N–N at 3.29 Å.", "The relaxed crystal is itself among the listed phases, one built by analogy with a form of LiNH₃I.", "No moments survive from a start with parallel spins.", "The band gap is direct, at Γ."]}, "run_times": {"relaxation_and_ground_state": ["The learned potential PET-MAD, first guess at the structure, which DFT may not use (12 atoms): 11 s on 4 vCPUs (AMD EPYC).", "r²SCAN+rVV10 single point (12 atoms, 72 k-points, spin-polarised): 13 s on 4 vCPUs (AMD EPYC).", "r²SCAN+rVV10 relaxation (12 atoms, 72 k-points, 9 steps): 11 s on 4 vCPUs (AMD EPYC).", "r²SCAN+rVV10 relaxation (12 atoms, 320 k-points, 2 steps): 9 s on 16 vCPUs (AMD EPYC).", "r²SCAN+rVV10 single point with band energies (12 atoms, 72 k-points, bands at 83 k-points): 6 s on 16 vCPUs (AMD EPYC).", "r²SCAN+rVV10 single point with band energies (12 atoms, 72 k-points, bands at 4 k-points): 5 s on 4 vCPUs (AMD EPYC).", "Together these used 6.7 vCPU-minutes."]}}